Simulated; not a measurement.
{"formula": "CaCuF6", "space_group": "C2/m", "property": "magnetic ground state among collinear orders", "method": {"name": "r²SCAN", "program": "dft", "known_error": "On insulators without a U in our tests, it told rightly whether a magnet has a net moment or is an antiferromagnet in 124 of 135, missed measured ordered moments by 0.4 μB on average, and gave an order to 9 of 22 that really have none. Its competing phases and elements may have used any of our builds. Put on one zero, their energies agreed within 0.13 meV per atom in nine of ten, but about one magnetic run in fifty ended in another state."}, "notes": ["The moments are spins alone, and a site's is that within a sphere whose radius is about 0.4 of its atom's shortest bond.", "A label such as F1 counts that element's sites, in the structure's order."], "caution": "Some of these results are doubtful; see the notes after them.", "values": {"magnetic_order": "antiferromagnetic", "kind_of_order_is_decided_in_this_method": true, "net_moment_μB_per_formula_unit": 0.0, "site_moments_μB": {"Cu": [0.55, -0.55], "F1": [0.03, -0.03], "F2": [0.12, -0.12]}, "list_of_orders": [{"order": "the ground state's order (spins opposed in all of the Cu–Cu pairs at 4.42 Å, none at 5.26 Å and none at 6.31 Å)", "energy_meV_per_magnetic_atom": -7.4}, {"order": "spins opposed in none of the Cu–Cu pairs at 4.42 Å, all at 5.26 Å and none at 6.31 Å", "energy_meV_per_magnetic_atom": -6.4}, {"order": "spins opposed in half of the Cu–Cu pairs at 4.42 Å, none at 5.26 Å and none at 6.31 Å", "energy_meV_per_magnetic_atom": -4.5}, {"order": "spins opposed in half of the Cu–Cu pairs at 4.42 Å, none at 5.26 Å and all at 6.31 Å", "energy_meV_per_magnetic_atom": -4.3}, {"order": "parallel spins", "energy_meV_per_magnetic_atom": 0}]}, "structure": {"cell": {"a": 6.309, "b": 6.184, "c": 5.262, "beta": 111.89}, "sites": [["Ca", "2a", 0, 0, 0], ["Cu", "2d", 0, 0.5, 0.5], ["F", "4i", 0.2214, 0, 0.493], ["F", "8j", 0.1004, 0.3005, 0.7841]], "relaxed_in": "r²SCAN", "starting_structure": "a calculated one from the Alexandria database"}, "ground_state": {"method": "r²SCAN", "program": "dft", "energy_above_hull_meV_per_atom": 62}, "notes_on_the_results": {"notes": ["By their coarse meshes of k-points, the list's energies can be several meV off.", "In a separate calculation of its elastic constants at 0 K, a strain lowered the structure's energy, so it came out mechanically unstable. These values are for it undistorted.", "Spins are opposed in all of the Cu–Cu pairs at 4.42 Å and in none at 5.26 Å. The spins form alternating (010) layers, 3.1 Å apart.", "This is the lowest state found from eight collinear starts. The list's distances and energies, per Cu, are from rougher runs with fewer k-points, on the structure relaxed from parallel spins. With the full k-points, and relaxed only where that promised a gain, this state lies 7.4 meV per Cu below parallel spins. Relaxing this order promised next to no gain, so its structure is the one to which the parallel start relaxed. The list leaves out further states, from −3.9 up.", "Without a U, the gap in r²SCAN of a compound with moments on an open d shell can be several times too narrow."]}}